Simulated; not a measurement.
{"formula": "YOF", "space_group": "R-3m", "property": "phonon spectrum", "method": {"name": "harmonic phonons by finite displacements in r²SCAN", "program": "The DFT code for the forces and phonopy 4.13 for the interpolation, with our own scripts for the force constants and sums", "known_error": "In our tests of r²SCAN on insulators without moments, the highest optical frequency at Γ, without any longitudinal shift, was typically 1.3% from the measured one (91 crystals) and the entropy at 298 K 1.2% (62), with nine in ten within about 6 and 4%, but one soft polar mode was 30% too low."}, "notes": ["The force constants are from frozen waves at 8 distinct wavevectors, on a superlattice that is at least 15 Å across.", "The LO–TO splitting is from Born charges and ε∞ found by perturbation theory with r²SCAN.", "The optical frequencies at Γ are without the shift of the longitudinal modes.", "The sums over the modes are given whether or not the crystal survives to each temperature, and leave out anharmonicity and thermal expansion.", "An instability between the calculated wavevectors could be missed, as could a weak one to a uniform strain.", "The Debye temperature is that of a Debye spectrum with the same mean frequency, and can lie far from the usual one, which rests on the sound waves.", "The dispersion's lines are in the reciprocal axes of the conventional cell, and run from Γ up to the wave that doubles the primitive cell. A point with * is interpolated, which is least sure for the lowest branches, and can make a real mode imaginary. At ζ = 0 the longitudinal modes have their shift for that direction.", "Wavevectors q are in the reciprocal axes of the conventional cell.", "The remaining notes are on the crystal's structure and ground state.", "The gap in r²SCAN is typically 20 to 30% too narrow, by our tests."], "structure": {"cell": {"a": 3.797, "c": 18.904}, "sites": [["Y", "6c", 0, 0, 0.2415], ["O", "6c", 0, 0, 0.1213], ["F", "6c", 0, 0, 0.3695]], "relaxed_in": "r²SCAN", "starting_structure": "a measured one from the Crystallography Open Database"}, "values": {"has_imaginary_modes": false, "highest_frequency_cm-1": 601, "optical_frequencies_at_gamma_cm-1": [137, 137, 231, 231, 237, 247, 309, 309, 360, 413, 413, 462, 462, 475, 484], "highest_longitudinal_frequency_at_gamma_cm-1": 601, "frequencies_at_zone_boundary_cm-1": {"q = (0, 0, 3/2)": [78, 78, 120, 120, 139, 187, 231, 231, 303, 303, 348, 416, 418, 418, 460, 460, 476, 579], "q = (0, 1/2, 1)": [124, 132, 141, 164, 168, 206, 215, 258, 295, 321, 332, 347, 365, 408, 409, 465, 528, 566], "q = (1/2, 0, 1/2)": [127, 164, 173, 180, 192, 213, 217, 254, 273, 294, 300, 315, 378, 403, 433, 464, 530, 570]}, "dispersion_cm-1": {"(ζ, 0, 0)": {"ζ = 0": [0, 0, 0, 137, 137, 231, 237, 247, 309, 309, 309, 360, 413, 462, 462, 475, 484, 601], "ζ = 3/8*": [115, 132, 161, 162, 193, 217, 217, 242, 273, 303, 312, 340, 382, 393, 439, 465, 537, 571], "ζ = 3/4": [90, 99, 146, 147, 208, 221, 227, 230, 236, 321, 321, 332, 389, 421, 445, 465, 535, 585], "ζ = 9/8*": [73, 82, 119, 130, 159, 211, 227, 232, 287, 305, 336, 358, 414, 437, 453, 460, 520, 576], "ζ = 3/2": [124, 132, 141, 164, 168, 206, 215, 258, 295, 321, 332, 347, 365, 408, 409, 465, 528, 566]}, "(ζ, ζ, 0)": {"ζ = 0": [0, 0, 0, 137, 137, 231, 237, 247, 309, 309, 309, 360, 413, 462, 462, 475, 484, 601], "ζ = 1/6*": [95, 108, 156, 180, 188, 202, 220, 232, 253, 309, 323, 361, 389, 394, 446, 467, 541, 574], "ζ = 1/4": [130, 145, 166, 172, 186, 220, 233, 241, 241, 321, 322, 340, 367, 376, 427, 480, 546, 553], "ζ = 1/3*": [146, 154, 161, 191, 194, 217, 227, 253, 254, 301, 304, 328, 371, 386, 413, 488, 545, 547], "ζ = 1/2": [124, 132, 141, 164, 168, 206, 215, 258, 295, 321, 332, 347, 365, 408, 409, 465, 528, 566]}, "(0, 0, ζ)": {"ζ = 0": [0, 0, 0, 137, 137, 231, 231, 237, 309, 309, 360, 399, 413, 413, 462, 462, 475, 582], "ζ = 3/8*": [26, 26, 45, 135, 135, 231, 231, 232, 308, 308, 357, 403, 414, 414, 462, 462, 476, 582], "ζ = 3/4*": [50, 50, 87, 131, 131, 218, 231, 231, 306, 306, 353, 409, 416, 416, 461, 461, 476, 581], "ζ = 9/8*": [70, 70, 122, 124, 124, 199, 231, 231, 304, 304, 349, 415, 418, 418, 460, 460, 476, 579], "ζ = 3/2": [78, 78, 120, 120, 139, 187, 231, 231, 303, 303, 348, 416, 418, 418, 460, 460, 476, 579]}}, "density_of_states": {"bin_width_cm-1": 40, "percent_of_modes": [0, 1, 4, 11, 11, 14, 8, 10, 7, 8, 8, 7, 1, 6, 4]}, "mean_frequency_cm-1": 302, "mean_frequency_by_element_cm-1": {"Y": 195, "O": 429, "F": 284}, "debye_temperature_of_the_mean_frequency_K": 580, "widest_gap_cm-1": 0, "zero_point_energy_meV_per_atom": 56.2, "vibrational_free_energy_meV_per_atom": {"50 K": 56, "100 K": 55, "200 K": 46, "298 K": 28, "600 K": -64, "1000 K": -242}, "vibrational_entropy_J_per_K_mol_atoms": {"50 K": 0.8, "100 K": 4.4, "200 K": 13.3, "298 K": 20.8, "600 K": 36.5, "1000 K": 48.8}, "isochoric_heat_capacity_J_per_K_mol_atoms": {"50 K": 2.4, "100 K": 8.6, "200 K": 16.9, "298 K": 20.6, "600 K": 23.7, "1000 K": 24.5}, "isochoric_specific_heat_at_298_K_J_per_g_K": 0.498, "mean_on_site_force_constant_N_per_m": {"Y": 236, "O": 185, "F": 99}, "rms_displacement_along_one_axis_at_298_K_Å": {"Y": 0.063, "O": 0.074, "F": 0.088}, "rms_displacement_along_one_axis_at_0_K_Å": {"Y": 0.034, "O": 0.053, "F": 0.059}, "rms_displacement_by_axis_at_298_K_Å": {"Y": {"c": 0.064, "perpendicular to c": 0.063}, "O": {"c": 0.076, "perpendicular to c": 0.073}, "F": {"c": 0.085, "perpendicular to c": 0.09}}}, "ground_state": {"method": "r²SCAN", "program": "dft", "energy_above_hull_meV_per_atom": 0, "magnetic_order": "none"}, "notes_on_the_results": {"notes": ["The zone's boundary is listed only where a wave doubles the cell. The softest mode there has 86% of its kinetic energy on Y and 11% on O, and moves the atoms mostly perpendicular to c. Y moves furthest.", "The spectrum has no gap wider than 6 cm⁻¹."]}, "run_times": {"this_property": ["r²SCAN single point, 22 runs: from 3 s (6 atoms, 256 k-points) to 33 s (12 atoms, 128 k-points) on 4 vCPUs, summing to 7.4 min.", "r²SCAN single point, 22 runs (24 atoms, 64 k-points): 9 to 27 s each on 16 vCPUs, summing to 5.8 min.", "r²SCAN DFPT permittivity and Born charges with their ground state (6 atoms, 108 k-points): 23 s on 4 vCPUs (Intel Xeon).", "phonopy, phonon spectrum and thermal properties from given force constants (6 atoms): 2 s on 4 vCPUs (Intel Xeon).", "phonopy, phonon density of states from given force constants (6 atoms): 2 s on 4 vCPUs (Intel Xeon).", "phonopy, phonon dispersion from given force constants (6 atoms): 1 s on 4 vCPUs (Intel Xeon).", "Together these used 2.1 vCPU-hours."]}}